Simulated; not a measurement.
{"formula": "SiO2", "space_group": "Immm", "property": "Bader charges", "method": {"name": "r²SCAN, with Bader's analysis of the density", "program": "our DFT code", "known_error": "In our tests on over 100 crystals, our DFT code's and VASP's mean charges of an element differed by 0.01 e in the median, and by about 0.3 e at most, in perchlorates, where our DFT code's match a calculation with all the electrons."}, "notes": ["A Bader charge is not an oxidation state: in a salt it's usually smaller, and in an alloy it also counts how the atoms share the space.", "Our own script averages the atoms' charges, and gives any maximum of the density on a bond between two like atoms of a non-metal or metalloid to those atoms.", "The remaining notes are on the crystal's structure and ground state.", "A real form can lie above another if it is made at high pressure or temperature. DFT can also misrank two forms, as r²SCAN puts rutile above anatase, and hcp Co above bcc.", "The gap in r²SCAN is typically 20 to 30% too narrow, by our tests."], "caution": "The crystal's structure or ground state is in some doubt; see the notes after the results.", "values": {"mean_charges_e": {"Si": 3.37, "O": -1.69}, "mean_basin_volumes_Å3": {"Si": 2.7, "O": 18.6}}, "structure": {"cell": {"a": 7.508, "b": 14.223, "c": 18.998}, "sites": [["Si", "4i", 0, 0, 0.1541], ["Si", "8l", 0, 0.2007, 0.0837], ["Si", "8m", 0.2936, 0, 0.2736], ["Si", "16o", 0.2064, 0.202, 0.3248], ["O", "4g", 0, 0.2107, 0], ["O", "4j", 0.5, 0, 0.2505], ["O", "8k", 0.25, 0.25, 0.25], ["O", "8l", 0, 0.0912, 0.1047], ["O", "8l", 0, 0.2176, 0.344], ["O", "8m", 0.176, 0, 0.2028], ["O", "16o", 0.1761, 0.2507, 0.1143], ["O", "16o", 0.2502, 0.4088, 0.1792]], "relaxed_in": "r²SCAN", "starting_structure": "a measured one from the Crystallography Open Database"}, "ground_state": {"method": "r²SCAN", "program": "our DFT code", "energy_above_hull_meV_per_atom": 19, "magnetic_order": "none"}, "notes_on_the_results": {"notes": ["The basins leave out 29% of the cell, where the density is under 0.001 electrons per bohr³.", "The remaining notes are on the crystal's structure and ground state.", "The crystal lies 19 meV per atom above another structure of this formula, a measured one (COD 9005017) in space group P3_221."]}, "run_times": {"this_property": ["Our DFT code, r²SCAN single point with Bader charges (54 atoms, 45 k-points): 38 s on 16 vCPUs (AMD EPYC)."]}}